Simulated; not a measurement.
{"formula": "VCoNiGa", "space_group": "I-4m2", "property": "magnetic ground state among collinear orders", "method": {"name": "r²SCAN", "program": "dft", "known_error": "On metals of V to Ni other than oxides and halides in our tests, it told rightly whether a magnet has a net moment or is an antiferromagnet in 82 of 96, made strong magnets' net moments 14% too large on average, and gave moments to 13 of 22 that have no magnetic order. Its competing phases and elements may have used any of our builds. Put on one zero, their energies agreed within 0.13 meV per atom in nine of ten, but about one magnetic run in fifty ended in another state."}, "notes": ["The moments are spins alone, and a site's is that within a sphere whose radius is about 0.4 of its atom's shortest bond.", "The polarisation is averaged over about 0.1 eV.", "Moments that are too large can reverse the polarisation's sign, as they do in iron.", "r²SCAN puts the magnetic metals Cr, Fe and Co too low in energy beside many of their compounds, so one that has been made can seem unstable, most of all where that element is among its competing phases.", "In our tests r²SCAN made most magnetic metals' net moments too large, a few by over half. A weak moment can be several times too large, and even a large one may not be real."], "caution": "Some of these results are doubtful; see the notes after them.", "values": {"magnetic_order": "ferromagnetic", "kind_of_order_is_decided_in_this_method": true, "net_moment_μB_per_formula_unit": 2.98, "magnetisation_T": 0.72, "site_moments_μB": {"V": 1.01, "Co": 1.36, "Ni": 0.62}, "spin_polarisation_at_fermi_level_percent": 86, "list_of_orders": [{"order": "spins opposed in 1/4 of the Co–V pairs at 2.49 Å, none of the Co–Ni pairs at 2.80 Å, half at 3.03 Å and none of the Co–Co pairs at 3.96 Å (0.4 to 0.8 μB on V and 0.4 μB on Ni)", "energy_meV_per_magnetic_atom": -1.3}, {"order": "parallel spins (0.7 μB on V and 0.5 μB on Ni)", "energy_meV_per_magnetic_atom": 0}, {"order": "spins opposed in half of the Co–Ni pairs at 2.80 Å, all at 3.03 Å and all of the Co–Co pairs at 3.96 Å (no moment on V and 0.2 μB on Ni)", "energy_meV_per_magnetic_atom": 0.5}]}, "structure": {"cell": {"a": 4.088, "c": 5.73}, "sites": [["V", "2a", 0, 0, 0], ["Co", "2c", 0, 0.5, 0.25], ["Ni", "2d", 0, 0.5, 0.75], ["Ga", "2b", 0, 0, 0.5]], "relaxed_in": "r²SCAN", "starting_structure": "a calculated one from the Alexandria database"}, "ground_state": {"method": "r²SCAN", "program": "dft", "energy_above_hull_meV_per_atom": 31}, "notes_on_the_results": {"notes": ["By their coarse meshes of k-points, the list's energies can be several meV off.", "The crystal's relaxation moved far from the starting structure.", "The crystal's structure is within 0.1 Å of space group F-43m.", "This is the lowest state found from 23 collinear starts. The list's distances and energies, per V or Co or Ni atom, are from rougher runs with fewer k-points, on one structure from earlier in the search, far from the final one. With the two compared states relaxed and with the full k-points, the best other state of short period (spins opposed in none of the Co–V pairs at 2.49 Å, none of Co–Ni at 2.80 Å, half at 3.03 Å and none of Co–Co at 3.96 Å) lies 8.5 meV per V or Co or Ni atom higher. An order that turns over less often, as with two layers up and two down, or unevenly, as with one spin in four, lies closer to parallel spins, at +8.0 meV per V or Co or Ni atom with the full k-points, but isn't counted as the best other state. The list leaves out further states, from +8.1 up.", "The best other state has relaxed into a structure that differs from the ground state's by a strain of up to 5.6% and shifts of up to 0.02 Å. A start with parallel spins that is relaxed from there reaches no clearly lower form.", "The minority spin has a gap of 0.49 eV, with the Fermi level within 0.05 eV of its upper edge."]}}